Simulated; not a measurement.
{"formula": "CaZnSi2O6", "space_group": "C2/c", "property": "electric field gradients and quadrupole couplings", "method": {"name": "r²SCAN", "program": "dft", "known_error": "In our tests on 74 crystals, 83 quadrupole couplings of various elements lay typically 10% from the measured ones, and within 25% four times in five, though small ones can be far off."}, "notes": ["The gradients are for atoms at rest. Vzz is the tensor's principal value of largest size. A coupling is the size of eQVzz/h, for the isotope's tabulated quadrupole moment Q (Stone, IAEA, INDC(NDS)-0833, 2021). A site's number counts its element's sites in the structure's order.", "The remaining notes are on the crystal's structure and ground state.", "A crystal with this formula and space group has been made, but this one began from another, predicted structure, and needn't have the same arrangement of atoms.", "The gap in r²SCAN is typically 20 to 30% too narrow, by our tests."], "structure": {"cell": {"a": 9.942, "b": 9.827, "c": 5.454, "beta": 110.84}, "sites": [["Ca", "4e", 0, 0.1089, 0.25], ["Zn", "4e", 0, 0.7638, 0.25], ["Si", "8f", 0.1952, 0.42, 0.1963], ["O", "8f", 0.1131, 0.2773, 0.1032], ["O", "8f", 0.1299, 0.0896, 0.6872], ["O", "8f", 0.1497, 0.4797, 0.4382]], "relaxed_in": "r²SCAN", "starting_structure": "a calculated one from the Alexandria database"}, "values": {"sites": {"Ca": {"Vzz_1e21_V_per_m2": 3.11, "asymmetry": 0.4, "isotope": "43Ca", "quadrupole_coupling_size_MHz": 3.07, "highest_NQR_line_MHz": 0.647}, "Zn": {"Vzz_1e21_V_per_m2": -9.46, "asymmetry": 0.03, "Vzz_axis": "at 13° to its shortest bond (to O)", "isotope": "67Zn", "quadrupole_coupling_size_MHz": 27.9, "highest_NQR_line_MHz": 8.37}, "Si": {"Vzz_1e21_V_per_m2": -2.6, "asymmetry": 0.33}, "O1": {"Vzz_1e21_V_per_m2": 6.64, "asymmetry": 0.77, "isotope": "17O", "quadrupole_coupling_size_MHz": 4.11, "highest_NQR_line_MHz": 1.13}, "O2": {"Vzz_1e21_V_per_m2": 5.42, "asymmetry": 0.66, "isotope": "17O", "quadrupole_coupling_size_MHz": 3.35, "highest_NQR_line_MHz": 0.939}, "O3": {"Vzz_1e21_V_per_m2": 9.55, "asymmetry": 0.19, "isotope": "17O", "quadrupole_coupling_size_MHz": 5.91, "highest_NQR_line_MHz": 1.76}}}, "ground_state": {"method": "r²SCAN", "program": "dft", "energy_above_hull_meV_per_atom": 33, "magnetic_order": "none"}, "notes_on_the_results": {"notes": ["The remaining notes are on the crystal's structure and ground state.", "Another structure of this formula, a measured one (COD 2014614) in space group C2/c too but with its atoms arranged differently, lies 24 meV per atom below the crystal."]}, "run_times": {"this_property": ["r²SCAN single point with electric field gradients (20 atoms, 168 k-points): 8 s on 16 vCPUs (AMD EPYC)."]}}